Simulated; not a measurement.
{"material": "amorphous Sb₂₅Ge₁₉Se₅₆", "family": "infrared chalcogenide glasses", "design": {"base": "Se", "second": "Sb", "second_percent": 25, "third": "Ge", "third_percent": 19, "fourth": null, "fourth_percent": 0}, "nominal_atomic_percent": {"Ge": 19.0, "Sb": 25.0, "Se": 56.0}, "method": "One cell of this glass, which learned potentials quenched from the melt and DFT then relaxed. One cell's values scatter about the glass's. The melts were cooled under a load, which was chosen to bring six trial glasses near their measured densities. So fast a quench leaves more disorder than a real glass has, and the composition may really crystallise or unmix. VASP then calculated the cells in r²SCAN+rVV10 at one k-point, without spin. A cell counts as relaxed if no force is over 0.15 eV/Å. A learned potential proposes how the ions follow a strain or a field, and directions in which it slides are pinned. That can leave one cell's modulus a fifth too high. The moduli are Voigt's averages, an upper bound. Neighbours are counted within 0.4 Å of the sum of their covalent radii but not across four-membered rings, and their means are over the atoms. The mean bond length averages each kind of bond's median. The formation energy is from the elements' crystals and molecules, whose runs had their own cutoff and k-meshes, with no correction. The electrons' responses are plain r²SCAN's. The spectrum is of independent electrons on a finer mesh, with the empty bands raised by HSE06's shift. Tauc's line is fitted where α is 100,000 to 400,000 per cm. The index is at 1550 nm, from that spectrum alone. The index leaves out the defects' absorption, below the Tauc gap or under 0.25 eV in r²SCAN. A nearly gapless cell's index can be a fifth from the others'.", "check_against_measurements": {"summary": "Against measurements on chalcogenide films and glasses, this method's mean error, and its root-mean-square error in a change, were: density 3% low and 4% (32 cases, and 1 with no value); Young's modulus 14% low and 20% (32 cases); index 7% high and 11% (18 cases); dielectric constant κ 4% high and 24% (8 cases, and 2 with no value); Tauc gap 22% low and 29% (27 cases). Over amorphous materials of all sorts, they were 1% high and 2% for 50 bond lengths, and 1% high and 13% for 53 coordination numbers. Between like materials the Tauc gap did no better than predicting no change. There were too few cases to judge dielectric constant κ. No formation energy or thermal conductivity was compared.", "properties": {"density": {"bar": "met", "least_change_taken_as_resolved": "10%"}, "Young's modulus": {"bar": "missed, with an error in a change of 20%, against a bar of 13% and 44% for predicting no change", "least_change_taken_as_resolved": "22%"}, "refractive index": {"bar": "missed, with an error in a change of 11%, against a bar of 3.5% and 22% for predicting no change", "least_change_taken_as_resolved": "13%"}, "mean bond length": {"bar": "missed, with an error in a change of 2.7% among films, against a bar of 2% and 22% for predicting no change", "least_change_taken_as_resolved": "4%"}, "mean coordination number": {"bar": "missed, with an error in a change of 13% (15% among films), against a bar of 10% and 69% for predicting no change", "least_change_taken_as_resolved": "17%"}}, "failed": {"Tauc gap, between like materials": "an error in a change of 29%, against a bar of 9% and 24% for predicting no change"}}, "atoms_in_the_cell": {"Ge": 19, "Sb": 24, "Se": 55}, "density_g_per_cm3": 4.973, "youngs_modulus_gpa": 23.523, "mean_coordination": 2.796, "mean_bond_length_angstrom": 2.558, "formation_energy_ev_per_atom": -0.162, "static_dielectric_constant": 21.012, "refractive_index": 3.321, "tauc_gap_ev": 1.16, "bulk_modulus_gpa": 19.406, "shear_modulus_gpa": 9.061, "electronic_dielectric_constant": 10.087, "hse06_gap_between_levels_at_gamma_ev": 1.294, "failures": [], "structure_from_the_learned_potential": {"cubic_cell_side_angstrom": 14.236, "positions_angstrom": {"Ge": [[2.127, 8.008, 2.065], [7.974, 0.274, 1.773], [8.926, 1.929, 4.243], [13.846, 6.526, 6.102], [4.873, 1.464, 2.622], [1.599, 8.635, 10.543], [5.705, 5.964, 10.779], [3.149, 10.742, 4.307], [8.214, 13.225, 9.622], [8.606, 8.934, 4.498], [13.711, 1.196, 7.18], [13.732, 1.394, 13.475], [11.416, 6.818, 11.854], [11.25, 12.524, 3.413], [5.119, 5.866, 7.545], [14.153, 12.94, 0.671], [10.067, 10.055, 9.388], [2.479, 0.01, 5.228], [10.231, 8.988, 11.561]], "Sb": [[7.156, 7.029, 13.547], [0.567, 6.073, 13.875], [1.61, 12.313, 11.622], [7.675, 9.462, 8.392], [7.272, 2.931, 9.772], [8.549, 4.234, 12.036], [6.093, 11.39, 5.179], [10.763, 5.616, 3.591], [3.019, 4.238, 6.996], [13.412, 10.959, 8.863], [2.943, 11.414, 8.221], [4.027, 5.067, 1.029], [11.205, 0.211, 6.745], [5.058, 1.837, 13.09], [9.95, 1.695, 12.547], [6.205, 4.692, 4.096], [12.101, 4.813, 7.151], [2.369, 1.46, 9.694], [8.409, 11.643, 13.419], [12.613, 8.63, 4.826], [12.784, 3.61, 10.907], [5.486, 13.107, 7.444], [9.403, 8.127, 0.836], [5.281, 9.218, 14.065]], "Se": [[13.213, 11.431, 2.152], [7.601, 0.415, 11.43], [10.6, 5.277, 10.207], [7.965, 3.516, 5.721], [1.595, 12.093, 5.781], [12.159, 3.177, 13.644], [4.103, 0.934, 6.715], [1.375, 9.053, 4.034], [13.899, 10.19, 11.35], [7.875, 8.546, 11.553], [1.801, 5.669, 2.387], [7.748, 0.15, 7.595], [4.835, 3.495, 10.544], [3.827, 13.905, 10.696], [7.805, 14.027, 4.114], [4.315, 7.356, 9.241], [6.635, 3.611, 13.931], [5.861, 14.091, 0.781], [8.642, 2.56, 1.974], [3.054, 5.806, 12.963], [1.154, 9.408, 8.028], [11.838, 9.026, 8.193], [10.19, 10.198, 3.165], [12.438, 7.338, 2.556], [10.428, 7.234, 5.677], [12.174, 12.293, 5.819], [3.859, 3.693, 4.582], [6.73, 11.377, 9.891], [0.583, 14.009, 8.76], [8.403, 6.51, 2.603], [3.354, 13.817, 3.108], [1.918, 6.564, 6.682], [0.894, 8.612, 0.127], [1.098, 2.4, 11.978], [10.758, 10.428, 13.371], [13.285, 4.569, 4.804], [4.429, 9.791, 6.535], [11.243, 1.528, 10.309], [3.377, 10.444, 10.917], [7.172, 10.465, 1.173], [8.467, 10.908, 6.353], [12.951, 13.475, 12.851], [0.724, 1.578, 5.14], [10.976, 6.141, 14.069], [4.511, 8.276, 2.131], [5.928, 6.859, 5.514], [0.129, 0.936, 1.463], [13.757, 6.594, 11.397], [9.71, 13.306, 0.719], [10.476, 12.415, 9.741], [11.239, 1.656, 4.563], [7.223, 5.516, 8.74], [2.06, 12.104, 14.175], [13.996, 3.359, 8.294], [3.269, 2.509, 0.824]]}}, "structure_relaxed_by_dft": {"cubic_cell_side_angstrom": 14.239, "positions_angstrom": {"Ge": [[2.035, 7.829, 2.015], [7.891, 0.221, 1.722], [8.964, 1.958, 4.111], [13.807, 6.578, 6.136], [4.753, 1.551, 2.526], [1.747, 8.638, 10.869], [5.9, 5.823, 10.64], [2.879, 10.705, 4.126], [8.327, 13.174, 9.455], [8.66, 9.158, 4.227], [13.645, 1.467, 7.301], [13.635, 1.44, 13.733], [11.427, 6.902, 11.562], [11.457, 12.801, 3.562], [5.165, 5.821, 7.447], [0.117, 13.095, 1.07], [10.22, 10.077, 9.114], [2.297, 14.161, 5.404], [10.133, 9.004, 11.321]], "Sb": [[7.298, 7.035, 13.531], [0.481, 6.073, 13.603], [1.512, 12.367, 11.951], [7.827, 9.403, 8.082], [7.391, 2.725, 9.705], [8.523, 4.265, 11.982], [5.856, 11.744, 5.222], [10.603, 5.651, 3.8], [3.046, 4.177, 6.935], [13.868, 10.917, 8.939], [2.758, 11.658, 8.866], [3.91, 4.939, 0.803], [11.105, 0.633, 6.784], [5.148, 1.766, 12.909], [9.878, 1.751, 12.669], [6.229, 4.628, 4.002], [12.042, 4.884, 7.288], [2.421, 1.441, 9.391], [8.208, 11.566, 13.486], [12.509, 8.758, 4.706], [12.77, 3.52, 11.043], [5.368, 13.017, 7.844], [9.557, 8.087, 0.806], [5.36, 9.137, 14.224]], "Se": [[13.688, 11.76, 2.829], [7.647, 0.275, 11.337], [10.497, 5.292, 10.062], [8.003, 3.497, 5.628], [1.58, 11.967, 5.989], [11.965, 3.114, 13.873], [3.896, 0.864, 6.973], [1.331, 8.694, 4.089], [13.982, 10.196, 11.494], [7.806, 8.459, 11.381], [1.631, 5.462, 2.126], [7.786, 0.101, 7.483], [4.928, 3.312, 10.388], [3.737, 13.939, 10.676], [7.86, 14.061, 4.076], [4.515, 7.34, 9.174], [6.566, 3.67, 13.822], [5.754, 14.039, 0.806], [8.57, 2.522, 1.833], [2.998, 5.806, 12.762], [1.537, 9.242, 8.308], [12.092, 9.049, 8.141], [10.561, 10.39, 3.23], [12.342, 7.2, 2.603], [10.242, 7.53, 5.688], [11.945, 12.574, 6.025], [3.856, 3.673, 4.503], [6.862, 11.241, 9.669], [0.417, 14.132, 8.765], [8.492, 6.163, 2.29], [3.411, 13.845, 3.339], [1.865, 6.465, 6.913], [0.873, 8.586, 0.07], [0.842, 2.334, 12.065], [10.567, 10.383, 13.231], [13.325, 4.539, 4.973], [4.514, 9.667, 5.786], [11.26, 1.424, 10.482], [3.424, 10.61, 11.308], [7.204, 10.4, 1.388], [8.317, 11.012, 6.076], [12.977, 13.416, 13.312], [0.712, 1.696, 5.262], [11.117, 6.268, 13.822], [4.448, 8.01, 2.133], [5.965, 6.794, 5.394], [0.165, 1.158, 1.708], [13.779, 6.668, 11.07], [9.613, 13.237, 0.643], [10.581, 12.419, 9.603], [11.285, 1.795, 4.456], [7.279, 5.319, 8.55], [2.185, 12.236, 0.266], [13.988, 3.59, 8.517], [3.204, 2.347, 0.526]]}}, "run_times": ["melt and quench on a learned NEP in LAMMPS, and an anneal on PET-MAD-S 1.6, 6 runs (98 to 102 atoms): 1,526 to 1,985 s each on 4 vCPUs (AMD EPYC).", "r²SCAN+rVV10 relaxation in VASP, 6 runs (98 to 102 atoms): 960 to 4,213 s each on 16 vCPUs (AMD EPYC).", "r²SCAN response to a field in VASP, 4 runs (98 to 102 atoms): 1,042 to 2,010 s each on 16 vCPUs (AMD EPYC, Intel Xeon).", "r²SCAN+rVV10 force constants in VASP, 4 runs (98 to 102 atoms): 493 to 712 s each on 16 vCPUs (AMD EPYC).", "r²SCAN+rVV10 elastic constants in VASP, 6 runs (98 to 102 atoms): 672 to 1,498 s each on 16 vCPUs (AMD EPYC).", "HSE06 levels in VASP, 4 runs (98 to 102 atoms): 156 to 237 s each on 16 vCPUs (AMD EPYC, Intel Xeon).", "r²SCAN optical spectrum in VASP, 4 runs (98 to 102 atoms): 512 to 948 s each on 16 vCPUs (AMD EPYC)."]}